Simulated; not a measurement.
{"formula": "CaAlNbO5", "space_group": "C2/c", "property": "band gap", "method": {"name": "HSE06, without phonons or spin–orbit coupling, but for the values that name the coupling", "program": "dft"}, "notes": ["HSE06's band edges were sought on its k-mesh, at points where the ground state's bands lie at or near their edges, and where its own levels pointed to a narrower gap. So a place that symmetry doesn't fix is usually taken from those bands, and is only rough.", "Coordinates of k are in the reciprocal axes of the conventional cell."], "structure": {"cell": {"a": 6.711, "b": 8.946, "c": 7.366, "beta": 114.4}, "sites": [["Ca", "4e", 0, 0.3324, 0.25], ["Al", "4e", 0, 0.6838, 0.25], ["Nb", "4a", 0, 0, 0], ["O", "4e", 0, 0.0742, 0.25], ["O", "8f", 0.1047, 0.2041, 0.6131], ["O", "8f", 0.1912, 0.4417, 0.9133]], "relaxed_in": "r²SCAN", "starting_structure": "a calculated one from the Alexandria database"}, "values": {"band_gap_eV": 4.79, "gap_type": "indirect", "valence_top_at": "near k = (0.31, 0, −0.17)", "conduction_bottom_at": "Γ", "least_direct_gap_eV": 4.86, "least_direct_gap_at": "Γ", "band_gap_with_spin_orbit_eV": 4.78}, "ground_state": {"method": "r²SCAN", "program": "dft", "energy_above_hull_meV_per_atom": 23, "band_gap_eV": 3.75, "magnetic_order": "none"}, "notes_on_the_results": {"notes": ["At their nearest, the two edges' k-points lie 0.30 Å⁻¹ apart.", "The gap with spin–orbit coupling is HSE06's, less the 0.01 eV that the coupling takes from the gap in r²SCAN on this structure."], "on_the_method": {"known_error": "In our tests on 35 oxides of early transition metals to which it gave over 4 eV, HSE06's gap was always wider than the measured one, mostly an edge of absorption, by 1.0 eV on average."}}, "run_times": {"this_property": ["HSE06 single point with band energies (16 atoms, 30 k-points, bands at 5 k-points): 15 s on 16 vCPUs (AMD EPYC).", "r²SCAN+SOC single point with band energies (16 atoms, 48 k-points, with a search for the band edges over many further k-points): 13 s on 16 vCPUs (AMD EPYC).", "Together these used 7.5 vCPU-minutes.", "Of these, the runs added for a study of the band edges with spin–orbit coupling (methods run: r²SCAN+SOC) used 3.5 vCPU-minutes.", "A calculation may also rest on runs that weren't added for it."]}}